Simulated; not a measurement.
{"formula": "ScCuGa2", "space_group": "Pnma", "property": "optical response and colour of a metal", "method": {"name": "r²SCAN", "program": "dft", "known_error": "In our tests on 21 metals, its reflectance near 633 nm missed the measured one by 4 percentage points in the median, but by 19 to 28 in copper, TiN and AuAl₂, and in an earlier test by 38 in VN."}, "notes": ["The spectrum is that of independent particles, without local fields or spin–orbit coupling. The free electrons' damping isn't calculated, but taken as 0.1 eV. The transitions between bands are smeared by 0.1 eV, and their lifetimes, which would smooth peaks and dips, are left out.", "A reflectance is a flat surface's at normal incidence, and the colour is that of its mirror reflection in daylight. They and ε are means over polarisations. The film is free-standing and has that mean ε, and the sunlight is AM1.5G. The sphere is far smaller than the wavelength, and a value for a range is a mean over photon energy.", "r²SCAN puts the filled d bands of Cu too high, so any transitions from them begin too low, in a true metal by some tenths of an eV.", "The lowest plasmon is taken as the first energy at which ε₁ rises through zero with an ε₂ under 2, or under 5 if that zero is sharp. The strongest peak of energy loss can lie far higher. Over 8 eV ε₁ often grazes zero, so the plasmon can be many eV wide, and another zero could have counted. Its energy hasn't been tested against measurement."], "values": {"unscreened_plasma_energy_of_free_electrons_eV": 2.59, "least_unscreened_plasma_energy_over_polarisations_eV": 2.33, "polarisation_of_plasmon_and_onset": "along b", "lowest_plasmon_eV": 14.8, "interband_onset_eV": null, "reflectance_percent": {"450 nm": 58, "550 nm": 59, "633 nm": 58, "650 nm": 58}, "permittivity_at_633_nm": {"ε1": 7.4, "ε2": 33}, "interband_ε2": {"0.5 eV": 31, "0.75 eV": 31, "1 eV": 29, "1.25 eV": 27, "1.5 eV": 31, "2 eV": 32, "3 eV": 16, "5 eV": 9.6}, "colour_CIELAB": {"L*": 81, "a*": -1, "b*": 1, "C*": 1}, "sunlight_absorbed_by_an_opaque_piece_percent": 43, "daylight_through_a_10_nm_film_percent": 14, "width_of_hyperbolic_range_eV": 0.0, "absorption_of_a_small_sphere_in_water_um2_per_um3": {"400 to 700 nm": 11, "700 to 1350 nm": 3.3}, "mean_interband_ε2_from_800_to_2500_nm": 29}, "structure": {"cell": {"a": 6.38, "b": 4.114, "c": 9.7}, "sites": [["Sc", "4c", 0.2444, 0.25, 0.1665], ["Cu", "4c", 0.4442, 0.25, 0.901], ["Ga", "4c", 0.0612, 0.25, 0.8409], ["Ga", "4c", 0.2691, 0.25, 0.4597]], "relaxed_in": "r²SCAN", "starting_structure": "a calculated one from the Alexandria database"}, "ground_state": {"method": "r²SCAN", "program": "dft", "energy_above_hull_meV_per_atom": 0, "magnetic_order": "none"}, "notes_on_the_results": {"notes": ["The free electrons' plasma energy is 2.59 eV (2.5 along a, 2.9 along b and 2.3 along c). The plasmon is given for light polarised along b, where the crystal conducts best. That polarisation's ε₁ first rises through zero at 0.49 eV, but with an ε₂ of 41 that is too damped to count as a plasmon. The lowest zero that is sharp, or has little loss, is the plasmon at 14.80 eV.", "Up to 8 eV, the mean ε₂ of the transitions between bands has a local peak of 33 at 1.9 eV. For light polarised along b, the ε₂ of the transitions between bands is already over 1 at 0.3 eV, the lowest energy that is looked at, so no onset is given. A clear window, in which it stays under 1 just above the plasmon, is looked for only where the plasmon lies under 5 eV.", "At 633 nm, depending on the polarisation, it reflects 58% along a, 55% along b and 61% along c, a contrast of 6 points.", "The absorption of a small sphere of it in water has no strong, clear peak between 0.5 and 5 eV, but rises to 54 μm² per μm³ by 5 eV. The sphere's plasmon needs ε₁ near −3.5 and a small ε₂.", "From 2.20 eV to 3.57 eV, ε₁ is negative for one polarisation and positive for another, and that is the widest of several such stretches. But to count as hyperbolic it has to be larger in size than ε₂ in both, and no such range is 0.05 eV wide. Within that stretch it comes nearest at 3.29 eV, where ε is −2.9 + 13i along a, 4.7 + 18i along b and −3.5 + 13i along c."]}, "run_times": {"this_property": ["r²SCAN single point with independent-particle optics (16 atoms, 240 k-points, 120-point k-mesh for the optics, 210 bands, k·p interpolation between the k-points): 3.9 min on 4 vCPUs (Intel Xeon)."]}}